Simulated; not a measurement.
{"series": "Knocking H, kicked with any ligands of its own, off Si(110), with one H on each top Si atom, along the normal, after a modification (6 in the cell, or 4.8 per nm²)", "what_changes": "the modifier, and with it the site", "about": "These values are gathered from the members' own records, and the series may have further members that aren't given here. A pair of members is compared in the methods that have both. The methods disagree on it if two put it in opposite orders, each by more than any stated margin, and it's otherwise too close to tell if one is within that margin. Signs are counted likewise. A percentage is null where the mean size is within the margin. Agreement between methods doesn't show that they're right.", "quantities": [{"quantity": "the least kick that takes it off, in eV", "methods_and_checks": ["Molecular dynamics in r²SCAN in VASP, on few k-points, with each threshold found to within 3%. Where surfaces are compared, each has one site, chosen for its few bonds to the host, and beside a foreign atom if any is. It needn't be the easiest site. A group's atoms all get the same velocity, and the threshold for a recoil of just one of them could be quite different. A sample was searched again in other functionals. Three thresholds in r²SCAN were checked against electron-beam damage. A threshold's largest part is the energy to free an atom, which was checked by 24 elements' cohesive energies, without zero-point or spin–orbit terms. In r²SCAN those are a mean of 0.36 eV (6%) off, and the differences between elements 0.51 eV (25%), of which 94% have the right sign. The three thresholds meet the marks that were set beforehand, but those differences miss theirs, of 20%, so a comparison between elemental solids is rough."], "members": [{"member": "added H: H from atom 89, with 1 bond to Si", "r²SCAN": 3.94, "PBEsol": 3.94, "RPBE": 3.83}, {"member": "added HCl: H from atom 89, with 1 bond to Si", "r²SCAN": 4.19}, {"member": "added HF: H from atom 45, with 1 bond to Si", "r²SCAN": 4.22}]}, {"quantity": "the frozen removal energy, in eV", "methods_and_checks": ["In VASP, on few k-points. The energy to take the kicked atoms far away with every atom frozen, theirs and the slab's, as single points on the r²SCAN structure. The slab and the free atoms are each neutral, and each the lowest that a few starting spins led to. The other methods start from r²SCAN's electronic states, and only rVV10 has long-range dispersion. Nothing relaxes, so it's more than a desorption energy. It can't be measured."], "members": [{"member": "added H: H from atom 89, with 1 bond to Si", "r²SCAN": 3.81, "r²SCAN+rVV10": 3.82, "PBEsol": 3.84, "RPBE": 3.68, "HSE06": 3.8}, {"member": "added HCl: H from atom 89, with 1 bond to Si", "r²SCAN": 3.8, "r²SCAN+rVV10": 3.81, "PBEsol": 3.8, "RPBE": 3.64, "HSE06": 3.78}, {"member": "added HF: H from atom 45, with 1 bond to Si", "r²SCAN": 3.82, "r²SCAN+rVV10": 3.83, "PBEsol": 3.85, "RPBE": 3.69, "HSE06": 3.81}], "agreement": {"margin": 0.1, "all methods": {"on_each_member's_sign": {"agree": 3, "disagree": 0}, "on_each_pair's_order": {"agree": 0, "disagree": 0, "too_close_to_tell": 3}}, "r²SCAN+rVV10 against r²SCAN": {"on_each_member's_sign": {"agree": 3, "disagree": 0}, "on_each_pair's_order": {"agree": 0, "disagree": 0, "too_close_to_tell": 3}, "mean_difference": 0.01, "mean_absolute_difference_as_percent_of_the_mean_size": 0.3, "mean_absolute_difference_in_changes_between_members_as_percent_of_their_mean_size": null}, "PBEsol against r²SCAN": {"on_each_member's_sign": {"agree": 3, "disagree": 0}, "on_each_pair's_order": {"agree": 0, "disagree": 0, "too_close_to_tell": 3}, "mean_difference": 0.02, "mean_absolute_difference_as_percent_of_the_mean_size": 0.5, "mean_absolute_difference_in_changes_between_members_as_percent_of_their_mean_size": null}, "RPBE against r²SCAN": {"on_each_member's_sign": {"agree": 3, "disagree": 0}, "on_each_pair's_order": {"agree": 0, "disagree": 0, "too_close_to_tell": 3}, "mean_difference": -0.14, "mean_absolute_difference_as_percent_of_the_mean_size": 3.7, "mean_absolute_difference_in_changes_between_members_as_percent_of_their_mean_size": null}, "HSE06 against r²SCAN": {"on_each_member's_sign": {"agree": 3, "disagree": 0}, "on_each_pair's_order": {"agree": 0, "disagree": 0, "too_close_to_tell": 3}, "mean_difference": -0.0133, "mean_absolute_difference_as_percent_of_the_mean_size": 0.3, "mean_absolute_difference_in_changes_between_members_as_percent_of_their_mean_size": null}}}]}